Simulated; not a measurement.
{"formula": "MgNiAs", "space_group": "P4/nmm", "property": "relaxed structure and formation energy", "method": {"name": "r²SCAN", "program": "dft", "known_error": "On compounds other than oxides and halides in our tests, it missed measured formation enthalpies by 0.06 eV per atom and volumes by 1.6% on average. Its competing phases and elements may have used any of our builds. Put on one zero, their energies agreed within 0.13 meV per atom in nine of ten, but about one magnetic run in fifty ended in another state."}, "notes": ["A learned potential took the relaxation's first steps, and DFT finished it. No distortion of lower symmetry was looked for, except any that an order of spins or orbitals brings, so the crystal may be unstable against one.", "The hull is built from a list of measured and predicted phases of these elements, in the same method. Most of those were relaxed by a learned potential and then loosely by DFT, which in a few left the potential's cell as it was.", "In our tests the cohesive energies of 22 transition metals missed by 0.4 eV per atom on average, and a compound carries its elements' errors in proportion.", "The states at the Fermi level are averaged over about 0.1 eV.", "The formation energy is relative to hcp Mg, ferromagnetic fcc Ni and black As (not its usual form)."], "caution": "Some of these results are doubtful; see the notes after them.", "values": {"formation_energy_eV_per_atom": -0.515, "energy_above_hull_meV_per_atom": 10, "cohesive_energy_eV_per_atom": 3.59, "band_gap_eV": 0.0, "states_at_fermi_level_per_eV_per_atom": 0.51, "unenhanced_sommerfeld_coefficient_mJ_per_K2_per_mol_of_atoms": 1.2, "density_g_per_cm3": 5.68, "volume_Å3_per_atom": 15.4, "magnetic_order": "none", "dimensions_of_bonding": 3, "is_polar": false, "nearest_neighbours_Å": {"Ni–As": 2.42, "Mg–As": 2.69}, "neighbours": {"Mg": "5 As (1 at 2.69 and 4 at 2.82 Å) and 4 Ni at 2.71 Å [1 more As at 3.29 Å]", "Ni": "4 As at 2.42 Å, 4 Mg at 2.71 Å and 4 Ni at 2.78 Å [NiAs₄ tetrahedron]", "As": "4 Ni at 2.42 Å and 5 Mg (1 at 2.69 and 4 at 2.82 Å)"}, "shortest_distances_of_other_pairs_Å": {"Mg–Mg": 3.57}, "lowest_mixture_of_other_formulas": [{"formula": "Mg3As2", "space_group": "Ia-3", "share_of_atoms": 0.556, "formation_energy_eV_per_atom": -0.794, "structure_is_from": "the Materials Project"}, {"formula": "Ni12As5", "space_group": "I4/m", "share_of_atoms": 0.378, "formation_energy_eV_per_atom": -0.224, "structure_is_by_analogy": true}, {"formula": "Ni", "share_of_atoms": 0.067}], "energy_above_that_mixture_meV_per_atom": 10}, "structure": {"origin_choice": 2, "cell": {"a": 3.931, "c": 5.979}, "sites": [["Mg", "2c", 0.25, 0.25, 0.3132], ["Ni", "2a", 0.75, 0.25, 0], ["As", "2c", 0.25, 0.25, 0.7631]], "relaxed_in": "r²SCAN", "before_relaxation": {"source": "a calculated one from the Open Quantum Materials Database", "space_group": "P4/nmm", "origin_choice": 2, "cell": {"a": 3.964, "c": 6.014}, "sites": [["Mg", "2c", 0.25, 0.25, 0.3136], ["Ni", "2a", 0.75, 0.25, 0], ["As", "2c", 0.25, 0.25, 0.7625]]}}, "notes_on_the_results": {"notes": ["Through its 5 As, Mg shares edges with 8 Mg and 4 Ni, and corners with 4 Mg (Mg–As–Mg 161°) and 12 Ni. Through its 4 As, Ni shares edges with 4 Mg and 4 Ni, and corners with 12 Mg and 4 Ni (Ni–As–Ni 108°).", "Learned potentials relaxed some other structures of this formula and put them higher, and DFT didn't calculate them, so one may still be lower. The nearest is in space group F-43m, and is estimated to lie about 45 meV per atom higher.", "The relaxed crystal is itself among the listed phases, one from OQMD.", "No lower state came from starting with parallel or opposed spins."]}, "run_times": {"relaxation_and_ground_state": ["The learned potential PET-OMat, first guess at the structure, which DFT may not use (6 atoms): 9 s on 4 vCPUs (AMD EPYC).", "r²SCAN single point, 12 runs: from 7 s (6 atoms, 96 k-points, spin-polarised) to 18 s (12 atoms, 200 k-points, spin-polarised, light settings) on 4 vCPUs (AMD EPYC), summing to 2.3 min.", "r²SCAN single point (12 atoms, 192 k-points, spin-polarised, light settings): 8 s on 16 vCPUs (AMD EPYC).", "r²SCAN relaxation (6 atoms, 392 k-points, 5 steps): 10 s on 4 vCPUs (AMD EPYC).", "r²SCAN single point with band energies (6 atoms, 490 k-points, bands at 233 k-points): 13 s on 4 vCPUs (AMD EPYC).", "Together these used 13 vCPU-minutes."]}}